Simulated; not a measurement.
{"formula": "BaVO3", "space_group": "Cm", "property": "magnetocrystalline anisotropy and orbital moments", "method": {"name": "r²SCAN with spin–orbit coupling, by second variation with a local stand-in for r²SCAN's exchange–correlation kernel in the spins' response", "program": "dft", "known_error": "Our tests hardly cover such a crystal, and so don't give its error."}, "notes": ["Orbital moments are means over a site's atoms, within atomic spheres, in second variation, and positive where parallel to the atom's spin.", "The finest k-mesh has 672 points, with 116 empty bands and a smearing of 0.05 eV.", "An element's sites are numbered as they come in the structure.", "The remaining notes are on the crystal's structure and ground state.", "In our tests on oxides, the gap in r²SCAN with a U missed measured ones by 0.5 eV on average, and was about as often too wide as too narrow.", "r²SCAN+U can choose the wrong magnetic order, or give one to a crystal that really has none.", "With a U, an order of the d orbitals can distort a crystal far more than it really does."], "caution": "Some of these results are doubtful; see the notes after them.", "structure": {"cell": {"a": 9.946, "b": 5.745, "c": 7.747, "beta": 115.17}, "sites": [["Ba", "2a", 0, 0, 0], ["Ba", "2a", 0.2133, 0, 0.6454], ["Ba", "2a", 0.4271, 0, 0.2855], ["V", "2a", 0.592, 0, 0.7789], ["V", "2a", 0.7177, 0, 0.1478], ["V", "2a", 0.8348, 0, 0.5066], ["O", "2a", 0.5109, 0, 0.9747], ["O", "2a", 0.708, 0, 0.6518], ["O", "2a", 0.9195, 0, 0.3087], ["O", "4b", 0.1935, 0.2779, 0.3125], ["O", "4b", 0.232, 0.2756, 0.9778], ["O", "4b", 0.4596, 0.2487, 0.6441]], "relaxed_in": "r²SCAN+U (U = 1 eV on V)", "starting_structure": "a guess, made by putting other elements into another crystal's structure, and relaxing or resizing it with learned potentials"}, "values": {"anisotropy_constant_MJ_per_m3": 0.036, "anisotropy_energy_meV_per_magnetic_atom": 0.023, "easy_axis": "[0.48 0 1]", "hard_axis": "[3 0 −1]", "direction_is_clear_of_the_known_error": false, "spin_magnetisation_T": 0.17, "orbital_moments_μB": {"spins along [0.48 0 1]": {"V2": -0.004, "V3": -0.024, "V1": -0.017}, "spins along b": {"V2": -0.009, "V3": -0.025, "V1": -0.015}}}, "ground_state": {"method": "r²SCAN+U", "program": "dft", "energy_above_hull_meV_per_atom": 67, "magnetic_order": "ferromagnetic"}, "notes_on_the_results": {"notes": ["These values may be far off, even in sign, since it is an insulator whose V has 0 of one spin's d orbitals, and none of the other's, over 80% full.", "Spin–orbit coupling is added to the collinear state by second variation. In r²SCAN the spin moments within atomic spheres are V2 0.32, V3 1.14, V1 0.85, O2 −0.04 μB. This calculation leaves out the U, so its moments and gap differ from the ground state's. The magnetic atoms are taken to be those of V3 and V1. Without spin–orbit coupling, and on a rough k-mesh, the gap is about 0.1 eV.", "The easiest direction comes out as [0.48 0 1]. Spins along b cost 0.0227 meV per magnetic atom more, and along [3 0 −1], the hardest, 0.0569. The barrier between the first two is K = 0.0363 MJ/m³, to within about 0.0117 from the k-points and their smearing. K is less than semilocal functionals usually miss by in an insulator, so which direction is easier isn't settled.", "In meV per magnetic atom, the energy along b less that along [0.48 0 1] is made of +0.0197 from spin–orbit coupling in second variation and +0.0030 from the dipolar fields of every atom's moment, an anion's too (without a sample's shape). Half the change in each element's spin–orbit energy is Ba +0.0009, V +0.0204, O −0.0012. That splits what two elements cause together equally between them, and would add up to the first part if second order were exact.", "The anisotropy field 2|K|/M would be 0.52 T and the hardness 1.22, but no field, magnetic hardness or energy product is given as a value, since K's sign isn't settled.", "The DFT code's own check of how the spins respond is poor here, so second variation may be far off a self-consistent result.", "The anisotropy is for 0 K, and includes the dipolar energy. We haven't tested the orbital moments against measurements. The anisotropy belongs to the distorted crystal, and can be quite different in space group R-3m, with which the relaxation began.", "The remaining notes are on the crystal's structure and ground state.", "The crystal's relaxation began in space group R-3m with 15 atoms in the primitive cell, and didn't keep that symmetry.", "The lowest calculated mixture of competing phases rests on the fitted energy of V, with which that metal's compounds are usually off by 0.1 eV for each of its atoms, and seldom by over 0.3. Alloys and other metal-rich compounds of V are left out in r²SCAN+U, and one of them might lower the mixture."]}, "run_times": {"this_property": ["r²SCAN single point with force-theorem magnetic anisotropy, 2 runs (15 atoms, 84 k-points, spin-polarised): 47 s and 2.9 min (672-point k-mesh for the non-self-consistent bands) on 16 vCPUs (AMD EPYC).", "pymatgen, Ewald sums of magnetic dipoles: 1 s on 4 vCPUs (AMD EPYC).", "Together these used 58 vCPU-minutes."]}}